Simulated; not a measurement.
{"formula": "Cu2ZnSnS4", "space_group": "I-42m", "property": "relaxed structure and formation energy", "method": {"name": "r²SCAN", "program": "dft", "known_error": "On compounds other than oxides and halides in our tests, it missed measured formation enthalpies by 0.06 eV per atom and volumes by 1.6% on average. Its competing phases and elements may have used one too. Put on one zero, their energies agreed within 0.13 meV per atom in nine of ten, but about one magnetic run in fifty ended in another state."}, "notes": ["A learned potential took the relaxation's first steps, and DFT finished it. No distortion of lower symmetry was looked for, except any that an order of spins or orbitals brings, so the crystal may be unstable against one.", "The values with spin–orbit coupling rest on a further run, with no atom moved. All the others leave it out.", "The hull is built from a list of measured and predicted phases of these elements, in the same method. Most of those were relaxed by a learned potential and then loosely by DFT, which in a few left the potential's cell as it was.", "In our tests the cohesive energies of 22 transition metals missed by 0.4 eV per atom on average, and a compound carries its elements' errors in proportion.", "The formation energy is relative to fcc Cu, hcp Zn, grey Sn and orthorhombic S₈.", "r²SCAN puts Cu's and Ag's filled d levels too high, so such a compound's gap is typically 0.6 to 1.1 eV too narrow, and can close."], "caution": "Some of these results are doubtful; see the notes after them.", "structure": {"cell": {"a": 5.404, "c": 10.855}, "sites": [["Cu", "4d", 0, 0.5, 0.25], ["Zn", "2a", 0, 0, 0], ["Sn", "2b", 0, 0, 0.5], ["S", "8i", 0.2424, 0.2424, 0.1328]], "relaxed_in": "r²SCAN", "before_relaxation": {"source": "a calculated one from the Materials Project", "space_group": "I-42m", "cell": {"a": 5.397, "c": 10.791}, "sites": [["Cu", "4d", 0, 0.5, 0.25], ["Zn", "2a", 0, 0, 0], ["Sn", "2b", 0, 0, 0.5], ["S", "8i", 0.242, 0.242, 0.1333]]}}, "values": {"formation_energy_eV_per_atom": -0.571, "energy_above_hull_meV_per_atom": 5, "cohesive_energy_eV_per_atom": 3.61, "band_gap_eV": 0.33, "gap_is_direct": true, "least_direct_gap_eV": 0.33, "density_g_per_cm3": 4.6, "volume_Å3_per_atom": 19.81, "magnetic_order": "none", "formation_energy_with_spin_orbit_eV_per_atom": -0.569, "band_gap_with_spin_orbit_eV": 0.32, "least_direct_gap_with_spin_orbit_eV": 0.32, "dimensions_of_bonding": 3, "is_polar": false, "nearest_neighbours_Å": {"Cu–S": 2.3, "Zn–S": 2.35, "Sn–S": 2.44}, "neighbours": {"Cu": "4 S at 2.30 Å [CuS₄ tetrahedron]", "Zn": "4 S at 2.35 Å [ZnS₄ tetrahedron, angles 104 to 112°]", "Sn": "4 S at 2.44 Å [SnS₄ tetrahedron]", "S": "2 Cu at 2.30 Å, 1 Zn at 2.35 Å and 1 Sn at 2.44 Å"}, "shortest_distances_of_other_pairs_Å": {"Cu–Cu": 3.82, "Zn–Sn": 3.82, "Cu–Zn": 3.83, "Cu–Sn": 3.83}, "lowest_mixture_of_other_formulas": [{"formula": "Cu3SnS4", "space_group": "I-42m", "share_of_atoms": 0.667, "formation_energy_eV_per_atom": -0.435, "structure_is_from": "Alexandria"}, {"formula": "ZnS", "space_group": "F-43m", "share_of_atoms": 0.25, "formation_energy_eV_per_atom": -0.982, "structure_is_from": "the Materials Project"}, {"formula": "SnS", "space_group": "Pnma", "share_of_atoms": 0.083, "formation_energy_eV_per_atom": -0.488, "structure_is_from": "the Materials Project"}], "energy_above_that_mixture_meV_per_atom": 5}, "measured": ["Measured: density 4.567 g/cm³ (kesterite, powder, X-ray density, X-ray diffraction).", "Measured: density 4.54 g/cm³ (kesterite, powder, measured density, not X-ray, direct density measurement).", "Measured on Cu2ZnSnS4 (I-4): formation enthalpy -468 kJ/mol (at 298 K, by reaction calorimetry from simple sulphides).", "Measured on Cu2ZnSnS4 (I-4): formation enthalpy -467.6 kJ/mol.", "Measured on ZnCu2SnS4 (I-4): volume 20.02 Å³/atom (293 K, diffraction)."], "notes_on_the_results": {"notes": ["With a gap as narrow as this crystal's, r²SCAN can put the wrong valley lowest, as it does in Ge.", "Through its 4 S, Cu shares corners with 4 Cu (Cu–S–Cu 113°), 4 Zn and 4 Sn. Through its 4 S, Zn shares corners with 8 Cu and 4 Sn. Through its 4 S, Sn shares corners with 8 Cu and 4 Zn.", "Another structure of this formula, a measured one (COD 4328658) in space group I-4, lies 3 meV per atom below the crystal, which counts as a tie, and has nearly the same volume.", "The relaxed crystal is itself among the listed phases, one from the Materials Project, and the Materials Project or the COD lists a sample in its space group.", "No moments survive from a start with parallel spins.", "The band gap is direct, at Γ.", "Spin–orbit coupling changes the gap by at most a third, and on average narrows the direct gaps by under a third of the least one, so the bands are taken not to be inverted by it."]}, "run_times": {"relaxation_and_ground_state": ["r²SCAN single point, 6 runs (8 atoms): from 3 s (75 k-points, light settings) to 6 s (256 k-points) on 4 vCPUs (AMD EPYC), summing to 28 s.", "r²SCAN relaxation (8 atoms, 147 k-points, 4 steps): 6 s on 4 vCPUs (AMD EPYC).", "r²SCAN single point with band energies, 3 runs (8 atoms, 147 k-points): from 9 s (bands at 3 k-points) to 17 s (bands at 90 k-points) on 4 vCPUs (AMD EPYC), summing to 35 s.", "r²SCAN+SOC single point with band energies (8 atoms, 75 k-points, bands at 8 k-points): 11 s on 4 vCPUs (AMD EPYC).", "r²SCAN+SOC single point with band energies (8 atoms, 75 k-points, with a search for the band edges over many further k-points): 10 s on 16 vCPUs (AMD EPYC).", "Together these used 8.0 vCPU-minutes."]}}